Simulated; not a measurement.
{"formula": "K3Ba2UO6", "space_group": "C2/m", "property": "band gap", "method": {"name": "HSE06, without phonons or spin–orbit coupling", "program": "dft", "known_error": "We have no test on such magnets, and in our tests on four magnetic dioxides of actinides HSE06 missed the measured gap by 0.3 eV on average."}, "notes": ["Spin–orbit coupling, which is left out, splits a partly filled f shell, and may change this gap markedly.", "The remaining notes are on the crystal's structure and ground state.", "The ground state's moments on uranium are the spins alone, without the orbital moments that spin–orbit coupling brings. The real moments on uranium, and their order, may be quite different, or they may vanish.", "r²SCAN+U can choose the wrong magnetic order, or give one to a crystal that really has none."], "caution": "The crystal's structure or ground state is in some doubt; see the notes after the results.", "structure": {"cell": {"a": 6.572, "b": 11.421, "c": 6.562, "beta": 109.73}, "sites": [["K", "2a", 0, 0, 0], ["K", "4g", 0, 0.3416, 0], ["Ba", "4h", 0, 0.1673, 0.5], ["U", "2d", 0, 0.5, 0.5], ["O", "4i", 0.287, 0, 0.6932], ["O", "8j", 0.2039, 0.362, 0.6985]], "relaxed_in": "r²SCAN+U (U = 1 eV on uranium)", "starting_structure": "a calculated one from the Alexandria database"}, "values": {"band_gap_eV": 3.51, "gap_type": "direct", "valence_top_at": "Γ", "conduction_bottom_at": "Γ", "least_direct_gap_eV": 3.51, "band_gap_with_spin_orbit_eV": null, "sizes_of_the_largest_moments_within_atomic_spheres_μB": {"U": 0.89}}, "ground_state": {"method": "r²SCAN+U", "program": "dft", "energy_above_hull_meV_per_atom": 0, "band_gap_eV": 2.44, "band_gap_with_spin_orbit_eV": 2.28, "magnetic_order": "ferromagnetic", "kind_of_order_is_decided_in_this_method": false}, "notes_on_the_results": {"notes": ["Both edges belong to the majority spin.", "HSE06 with spin–orbit coupling isn't set up here for magnets. The change that the coupling makes in r²SCAN+U would leave a gap of 3.34 eV, but what it does to this partly filled shell there needn't hold in HSE06.", "The remaining notes are on the crystal's structure and ground state.", "The magnetic order is undecided, since the lowest states are too close to rank with confidence.", "The gap depends on the order: in r²SCAN+U and on the same k-points, another state, with opposed spins and no net moment, has a gap that is 0.08 eV wider."]}, "run_times": {"this_property": ["HSE06 single point with band energies, 2 runs (12 atoms, 36 k-points, bands at 5 k-points, spin-polarised): 2.5 to 3.2 min each on 16 vCPUs (Intel Xeon).", "PBEsol+U single point, 2 runs (12 atoms, 18 k-points, spin-polarised): 7 to 15 s each on 4 vCPUs.", "PBEsol+U search for the lowest filling of the orbitals (12 atoms, 18 k-points, spin-polarised, light settings): 44 s on 4 vCPUs (Intel Xeon).", "Together these used 97 vCPU-minutes."]}}